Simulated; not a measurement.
{"formula": "Ba3Sn4Ge2", "space_group": "C2/m", "property": "Bader charges", "method": {"name": "r²SCAN, with Bader's analysis of the density", "program": "our DFT code", "known_error": "In our tests on over 100 crystals, our DFT code's and VASP's mean charges of an element differed by 0.01 e in the median, and by about 0.3 e at most, in perchlorates, where our DFT code's match a calculation with all the electrons."}, "notes": ["A Bader charge is not an oxidation state: in a salt it's usually smaller, and in an alloy it also counts how the atoms share the space.", "Our own script averages the atoms' charges, and gives any maximum of the density on a bond between two like atoms of a non-metal or metalloid to those atoms.", "Electrons between the atoms, as in an electride, count as an atom's unless the density has a maximum there.", "The values leave out spin–orbit coupling."], "caution": "The crystal's structure or ground state is in some doubt; see the notes after the results.", "structure": {"cell": {"a": 13.66, "b": 4.564, "c": 9.606, "beta": 89.79}, "sites": [["Ba", "2a", 0, 0, 0], ["Ba", "4i", 0.3433, 0, 0.3402], ["Sn", "4i", 0.0868, 0, 0.4041], ["Sn", "4i", 0.2501, 0, 0.9045], ["Ge", "4i", 0.4277, 0, 0.7656]], "relaxed_in": "r²SCAN", "starting_structure": "a calculated one from the Alexandria database"}, "values": {"mean_charges_e": {"Ba": 1.23, "Sn": -0.53, "Ge": -0.79}, "mean_basin_volumes_Å3": {"Ba": 29.8, "Sn": 36.8, "Ge": 31.3}}, "ground_state": {"method": "r²SCAN", "program": "our DFT code", "energy_above_hull_meV_per_atom": 15, "magnetic_order": "none"}, "notes_on_the_results": {"notes": ["The remaining notes are on the crystal's structure and ground state.", "The crystal's relaxation moved far from the starting structure.", "The ground state's bands, in r²SCAN, touch or overlap only slightly, and that functional can close a real gap."]}, "run_times": {"this_property": ["Our DFT code, r²SCAN single point with Bader charges (9 atoms, 128 k-points): 26 s on 4 vCPUs (Intel Xeon)."]}}